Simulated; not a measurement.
{"series": "On surfaces of HfF₄, AlCl(CH₃)₂ hands one Cl to a metal atom, and leaves with one of the surface's halogen atoms", "what_changes": "the face or the site", "about": "These values are gathered from the members' own records, and the series may have further members that aren't given here. A pair of members is compared in the methods that have both. The methods disagree on it if two put it in opposite orders, each by more than any stated margin, and it's otherwise too close to tell if one is within that margin. Signs are counted likewise. A percentage is null where the mean size is within the margin. Agreement between methods doesn't show that they're right.", "quantities": [{"quantity": "the barrier from the lowest earlier minimum on the surface to the saddle, in eV", "methods_and_checks": ["A model of a step in thermal atomic layer etching. Materials and reagents are varied systematically, so this pair needn't be a known or workable etch. A star marks what is bound to the surface. Each gas is the one written molecule, though some would condense or form dimers, as those of Al and Ga do strongly. Plane-wave PAW DFT on slabs in the DFT code, with no zero-point terms. A learned potential proposed the structures, r²SCAN+rVV10 converged them, and any other method is a single point on those. This sort missed our check against the temperatures at which chlorosilanes begin to exchange Cl for F on fluoride powders, which tests only an order. Over 14 cases, the path's highest point over the free reagent in r²SCAN+rVV10 put 16 of 22 like pairs (73%) in the measured order, where the mark was 75% and chance gives 50%. No other reagent or sort of surface was tested. Si(CH₃)₄, which doesn't react, lay above SiCl₄ on 5 of the 5 fluorides that have both values, where the mark was 5 of 6. No single step's measured barrier was found. RPBE has no dispersion term, so can put a state that dispersion binds, as it does a large adsorbed molecule, far too high. The methods' agreement is therefore also counted without it. A search with twice the effort and another seed led DFT to a highest saddle or a product over 0.1 eV lower in 8 of 28 repeated cases (by up to 1.19 eV), and to another sort of outcome in 3. On bare oxides alone, it found a lower one in 4 of 7. "], "members": [{"member": "HfF₄(-111)", "note": "F* + AlCl(CH₃)₂ → Cl* + AlF(CH₃)₂. Al goes to a terminal F of the same Hf atom. The Al–F bond is already made at the path's start, and its forming may have a barrier. In r²SCAN+rVV10 this path's own products lie 1.6 eV above the saddle.", "r²SCAN+rVV10": 0.13, "HSE06-D3(BJ)": 0.2, "rev-vdW-DF2": 0.19, "RPBE": 0.38, "ωB97M-V": 0.12}, {"member": "HfF₄(100)", "note": "F* + AlCl(CH₃)₂ → Cl* + AlF(CH₃)₂. Al goes to a terminal F of the same Hf atom. The Al–F bond is already made at the path's start, and its forming may have a barrier. In r²SCAN+rVV10 this path's own products lie 1.6 eV above the saddle.", "r²SCAN+rVV10": 0.29, "HSE06-D3(BJ)": 0.29, "rev-vdW-DF2": 0.22, "RPBE": 0.16, "ωB97M-V": 0.23}, {"member": "HfF₄(100) with one added HfF₄ unit", "note": "No reliable value was found."}, {"member": "amorphous HfF₄", "note": "F* + AlCl(CH₃)₂ → Cl* + AlF(CH₃)₂. Al goes to a terminal F of the same Hf atom. A path with no barrier was found."}], "agreement": {"margin": 0.03, "all methods but RPBE": {"on_each_member's_sign": {"agree": 2, "disagree": 0}, "on_each_pair's_order": {"agree": 0, "disagree": 0, "too_close_to_tell": 1}}, "all methods": {"on_each_member's_sign": {"agree": 2, "disagree": 0}, "on_each_pair's_order": {"agree": 0, "disagree": 1}}, "HSE06-D3(BJ) against r²SCAN+rVV10": {"on_each_member's_sign": {"agree": 2, "disagree": 0}, "on_each_pair's_order": {"agree": 1, "disagree": 0}, "mean_difference": 0.035, "mean_absolute_difference_as_percent_of_the_mean_size": 16.7, "mean_absolute_difference_in_changes_between_members_as_percent_of_their_mean_size": 43.8}, "rev-vdW-DF2 against r²SCAN+rVV10": {"on_each_member's_sign": {"agree": 2, "disagree": 0}, "on_each_pair's_order": {"agree": 0, "disagree": 0, "too_close_to_tell": 1}, "mean_difference": -0.005, "mean_absolute_difference_as_percent_of_the_mean_size": 31.0, "mean_absolute_difference_in_changes_between_members_as_percent_of_their_mean_size": 81.2}, "ωB97M-V against r²SCAN+rVV10": {"on_each_member's_sign": {"agree": 2, "disagree": 0}, "on_each_pair's_order": {"agree": 1, "disagree": 0}, "mean_difference": -0.035, "mean_absolute_difference_as_percent_of_the_mean_size": 16.7, "mean_absolute_difference_in_changes_between_members_as_percent_of_their_mean_size": 31.2}, "RPBE against r²SCAN+rVV10": {"on_each_member's_sign": {"agree": 2, "disagree": 0}, "on_each_pair's_order": {"agree": 0, "disagree": 1}, "mean_difference": 0.06, "mean_absolute_difference_as_percent_of_the_mean_size": 90.5, "mean_absolute_difference_in_changes_between_members_as_percent_of_their_mean_size": 237.5}}}, {"quantity": "the largest rise on the whole way from the reactants to the products, any desorption included, in eV", "methods_and_checks": ["A model of a step in thermal atomic layer etching. Materials and reagents are varied systematically, so this pair needn't be a known or workable etch. A star marks what is bound to the surface. Each gas is the one written molecule, though some would condense or form dimers, as those of Al and Ga do strongly. Plane-wave PAW DFT on slabs in the DFT code, with no zero-point terms. A learned potential proposed the structures, r²SCAN+rVV10 converged them, and any other method is a single point on those. This sort missed our check against the temperatures at which chlorosilanes begin to exchange Cl for F on fluoride powders, which tests only an order. Over 14 cases, the path's highest point over the free reagent in r²SCAN+rVV10 put 16 of 22 like pairs (73%) in the measured order, where the mark was 75% and chance gives 50%. No other reagent or sort of surface was tested. Si(CH₃)₄, which doesn't react, lay above SiCl₄ on 5 of the 5 fluorides that have both values, where the mark was 5 of 6. No single step's measured barrier was found. RPBE has no dispersion term, so can put a state that dispersion binds, as it does a large adsorbed molecule, far too high. The methods' agreement is therefore also counted without it. A search with twice the effort and another seed led DFT to a highest saddle or a product over 0.1 eV lower in 8 of 28 repeated cases (by up to 1.19 eV), and to another sort of outcome in 3. On bare oxides alone, it found a lower one in 4 of 7. "], "members": [{"member": "HfF₄(-111)", "note": "F* + AlCl(CH₃)₂ → Cl* + AlF(CH₃)₂. Al goes to a terminal F of the same Hf atom. The Al–F bond is already made at the path's start, and its forming may have a barrier. In r²SCAN+rVV10 this path's own products lie 1.6 eV above the saddle. In r²SCAN+rVV10 it is the leaving molecule's desorption (with any later settling of the surface), after the exchange, from the most strongly bound state that a separate search found, into which no path was calculated. Along the path alone it's 1.74 eV.", "r²SCAN+rVV10": 1.84, "HSE06-D3(BJ)": 1.72, "rev-vdW-DF2": 1.51, "RPBE": 0.79, "ωB97M-V": 1.78}, {"member": "HfF₄(100)", "note": "F* + AlCl(CH₃)₂ → Cl* + AlF(CH₃)₂. Al goes to a terminal F of the same Hf atom. The Al–F bond is already made at the path's start, and its forming may have a barrier. In r²SCAN+rVV10 this path's own products lie 1.6 eV above the saddle. In r²SCAN+rVV10 it is the leaving molecule's desorption (with any later settling of the surface), after the exchange, from the most strongly bound state that a separate search found, into which no path was calculated. Along the path alone it's 1.87 eV.", "r²SCAN+rVV10": 2.06, "HSE06-D3(BJ)": 1.91, "rev-vdW-DF2": 1.6, "RPBE": 0.48, "ωB97M-V": 2.02}, {"member": "HfF₄(100) with one added HfF₄ unit", "note": "F* + AlCl(CH₃)₂ → Cl* + AlF(CH₃)₂. Al goes to a terminal F of the same Hf atom. Another pose relaxed to a reacted state, so there may be an easier way. The Al–F bond is already made at the path's start, and its forming may have a barrier. In r²SCAN+rVV10 this path's own products lie 1.4 eV above the saddle. Its starting surface lies 0.1 eV above its lowest form. In r²SCAN+rVV10 it is the leaving molecule's desorption (with any later settling of the surface), after the exchange, from the most strongly bound state that was found, into which no path was calculated. Along the path alone it's 1.98 eV. Its own record lists a doubt.", "r²SCAN+rVV10": 2.48, "HSE06-D3(BJ)": 2.28, "rev-vdW-DF2": 1.99, "RPBE": 0.89, "ωB97M-V": 2.43}, {"member": "amorphous HfF₄", "note": "F* + AlCl(CH₃)₂ → Cl* + AlF(CH₃)₂. Al goes to a terminal F of the same Hf atom. In r²SCAN+rVV10 it is the leaving molecule's desorption (with any later settling of the surface), after the exchange, from the most strongly bound state that was found, into which no path was calculated. Along the path alone it's 1.81 eV. No saddle was found on its path. Its own record lists a doubt.", "r²SCAN+rVV10": 2.03, "HSE06-D3(BJ)": 1.88, "rev-vdW-DF2": 1.61, "RPBE": 0.8, "ωB97M-V": 2.01}], "agreement": {"margin": 0.03, "all methods but RPBE": {"on_each_member's_sign": {"agree": 4, "disagree": 0}, "on_each_pair's_order": {"agree": 5, "disagree": 0, "too_close_to_tell": 1}}, "all methods": {"on_each_member's_sign": {"agree": 4, "disagree": 0}, "on_each_pair's_order": {"agree": 3, "disagree": 1, "too_close_to_tell": 2}}, "HSE06-D3(BJ) against r²SCAN+rVV10": {"on_each_member's_sign": {"agree": 4, "disagree": 0}, "on_each_pair's_order": {"agree": 5, "disagree": 0, "too_close_to_tell": 1}, "mean_difference": -0.155, "mean_absolute_difference_as_percent_of_the_mean_size": 7.4, "mean_absolute_difference_in_changes_between_members_as_percent_of_their_mean_size": 12.3}, "rev-vdW-DF2 against r²SCAN+rVV10": {"on_each_member's_sign": {"agree": 4, "disagree": 0}, "on_each_pair's_order": {"agree": 5, "disagree": 0, "too_close_to_tell": 1}, "mean_difference": -0.425, "mean_absolute_difference_as_percent_of_the_mean_size": 20.2, "mean_absolute_difference_in_changes_between_members_as_percent_of_their_mean_size": 26.7}, "ωB97M-V against r²SCAN+rVV10": {"on_each_member's_sign": {"agree": 4, "disagree": 0}, "on_each_pair's_order": {"agree": 5, "disagree": 0, "too_close_to_tell": 1}, "mean_difference": -0.0425, "mean_absolute_difference_as_percent_of_the_mean_size": 2.0, "mean_absolute_difference_in_changes_between_members_as_percent_of_their_mean_size": 6.7}, "RPBE against r²SCAN+rVV10": {"on_each_member's_sign": {"agree": 4, "disagree": 0}, "on_each_pair's_order": {"agree": 3, "disagree": 1, "too_close_to_tell": 2}, "mean_difference": -1.36, "mean_absolute_difference_as_percent_of_the_mean_size": 64.8, "mean_absolute_difference_in_changes_between_members_as_percent_of_their_mean_size": 101.0}}}, {"quantity": "the saddle's energy from the gas, in eV", "methods_and_checks": ["A model of a step in thermal atomic layer etching. Materials and reagents are varied systematically, so this pair needn't be a known or workable etch. A star marks what is bound to the surface. Each gas is the one written molecule, though some would condense or form dimers, as those of Al and Ga do strongly. Plane-wave PAW DFT on slabs in the DFT code, with no zero-point terms. A learned potential proposed the structures, r²SCAN+rVV10 converged them, and any other method is a single point on those. This sort missed our check against the temperatures at which chlorosilanes begin to exchange Cl for F on fluoride powders, which tests only an order. Over 14 cases, the path's highest point over the free reagent in r²SCAN+rVV10 put 16 of 22 like pairs (73%) in the measured order, where the mark was 75% and chance gives 50%. No other reagent or sort of surface was tested. Si(CH₃)₄, which doesn't react, lay above SiCl₄ on 5 of the 5 fluorides that have both values, where the mark was 5 of 6. No single step's measured barrier was found. RPBE has no dispersion term, so can put a state that dispersion binds, as it does a large adsorbed molecule, far too high. The methods' agreement is therefore also counted without it. A search with twice the effort and another seed led DFT to a highest saddle or a product over 0.1 eV lower in 8 of 28 repeated cases (by up to 1.19 eV), and to another sort of outcome in 3. On bare oxides alone, it found a lower one in 4 of 7. "], "members": [{"member": "HfF₄(-111)", "note": "F* + AlCl(CH₃)₂ → Cl* + AlF(CH₃)₂. Al goes to a terminal F of the same Hf atom. The Al–F bond is already made at the path's start, and its forming may have a barrier. In r²SCAN+rVV10 this path's own products lie 1.6 eV above the saddle.", "r²SCAN+rVV10": -1.61, "HSE06-D3(BJ)": -1.44, "rev-vdW-DF2": -1.18, "RPBE": 0.17, "ωB97M-V": -1.58}, {"member": "HfF₄(100)", "note": "F* + AlCl(CH₃)₂ → Cl* + AlF(CH₃)₂. Al goes to a terminal F of the same Hf atom. The Al–F bond is already made at the path's start, and its forming may have a barrier. In r²SCAN+rVV10 this path's own products lie 1.6 eV above the saddle.", "r²SCAN+rVV10": -1.56, "HSE06-D3(BJ)": -1.45, "rev-vdW-DF2": -1.23, "RPBE": -0.14, "ωB97M-V": -1.59}, {"member": "HfF₄(100) with one added HfF₄ unit", "note": "F* + AlCl(CH₃)₂ → Cl* + AlF(CH₃)₂. Al goes to a terminal F of the same Hf atom. Another pose relaxed to a reacted state, so there may be an easier way. The Al–F bond is already made at the path's start, and its forming may have a barrier. In r²SCAN+rVV10 this path's own products lie 1.4 eV above the saddle. Its starting surface lies 0.1 eV above its lowest form. Its own record lists a doubt.", "r²SCAN+rVV10": -1.36, "HSE06-D3(BJ)": -1.31, "rev-vdW-DF2": -1.1, "RPBE": -0.25, "ωB97M-V": -1.38}, {"member": "amorphous HfF₄", "note": "F* + AlCl(CH₃)₂ → Cl* + AlF(CH₃)₂. Al goes to a terminal F of the same Hf atom. A path with no barrier was found."}], "agreement": {"margin": 0.03, "all methods but RPBE": {"on_each_member's_sign": {"agree": 3, "disagree": 0}, "on_each_pair's_order": {"agree": 2, "disagree": 1}}, "all methods": {"on_each_member's_sign": {"agree": 2, "disagree": 1}, "on_each_pair's_order": {"agree": 0, "disagree": 3}}, "HSE06-D3(BJ) against r²SCAN+rVV10": {"on_each_member's_sign": {"agree": 3, "disagree": 0}, "on_each_pair's_order": {"agree": 2, "disagree": 0, "too_close_to_tell": 1}, "mean_difference": 0.11, "mean_absolute_difference_as_percent_of_the_mean_size": 7.3, "mean_absolute_difference_in_changes_between_members_as_percent_of_their_mean_size": 48.0}, "rev-vdW-DF2 against r²SCAN+rVV10": {"on_each_member's_sign": {"agree": 3, "disagree": 0}, "on_each_pair's_order": {"agree": 2, "disagree": 1}, "mean_difference": 0.34, "mean_absolute_difference_as_percent_of_the_mean_size": 22.5, "mean_absolute_difference_in_changes_between_members_as_percent_of_their_mean_size": 68.0}, "ωB97M-V against r²SCAN+rVV10": {"on_each_member's_sign": {"agree": 3, "disagree": 0}, "on_each_pair's_order": {"agree": 2, "disagree": 0, "too_close_to_tell": 1}, "mean_difference": -0.00667, "mean_absolute_difference_as_percent_of_the_mean_size": 1.8, "mean_absolute_difference_in_changes_between_members_as_percent_of_their_mean_size": 24.0}, "RPBE against r²SCAN+rVV10": {"on_each_member's_sign": {"agree": 2, "disagree": 1}, "on_each_pair's_order": {"agree": 0, "disagree": 3}, "mean_difference": 1.44, "mean_absolute_difference_as_percent_of_the_mean_size": 95.1, "mean_absolute_difference_in_changes_between_members_as_percent_of_their_mean_size": 268.0}}}, {"quantity": "the adsorption energy, in eV", "methods_and_checks": ["A model of a step in thermal atomic layer etching. Materials and reagents are varied systematically, so this pair needn't be a known or workable etch. A star marks what is bound to the surface. Each gas is the one written molecule, though some would condense or form dimers, as those of Al and Ga do strongly. Plane-wave PAW DFT on slabs in the DFT code, with no zero-point terms. A learned potential proposed the structures, r²SCAN+rVV10 converged them, and any other method is a single point on those. This sort missed our check against the temperatures at which chlorosilanes begin to exchange Cl for F on fluoride powders, which tests only an order. Over 14 cases, the path's highest point over the free reagent in r²SCAN+rVV10 put 16 of 22 like pairs (73%) in the measured order, where the mark was 75% and chance gives 50%. No other reagent or sort of surface was tested. Si(CH₃)₄, which doesn't react, lay above SiCl₄ on 5 of the 5 fluorides that have both values, where the mark was 5 of 6. No single step's measured barrier was found. RPBE has no dispersion term, so can put a state that dispersion binds, as it does a large adsorbed molecule, far too high. The methods' agreement is therefore also counted without it. A search with twice the effort and another seed led DFT to a highest saddle or a product over 0.1 eV lower in 8 of 28 repeated cases (by up to 1.19 eV), and to another sort of outcome in 3. On bare oxides alone, it found a lower one in 4 of 7. "], "members": [{"member": "HfF₄(-111)", "note": "F* + AlCl(CH₃)₂ → Cl* + AlF(CH₃)₂. The gas is bound as an adduct, by its Al to the surface's F.", "r²SCAN+rVV10": -1.75, "HSE06-D3(BJ)": -1.64, "rev-vdW-DF2": -1.37, "RPBE": -0.21, "ωB97M-V": -1.7}, {"member": "HfF₄(100)", "note": "F* + AlCl(CH₃)₂ → Cl* + AlF(CH₃)₂. The gas is bound as an adduct, by its Al to the surface's F.", "r²SCAN+rVV10": -1.85, "HSE06-D3(BJ)": -1.74, "rev-vdW-DF2": -1.45, "RPBE": -0.3, "ωB97M-V": -1.82}, {"member": "HfF₄(100) with one added HfF₄ unit", "note": "F* + AlCl(CH₃)₂ → Cl* + AlF(CH₃)₂. The gas is bound as an adduct, by its Al to the surface's F. Its starting surface lies 0.1 eV above its lowest form. Its own record lists a doubt.", "r²SCAN+rVV10": -1.94, "HSE06-D3(BJ)": -1.8, "rev-vdW-DF2": -1.51, "RPBE": -0.13, "ωB97M-V": -1.99}], "agreement": {"margin": 0.03, "all methods but RPBE": {"on_each_member's_sign": {"agree": 3, "disagree": 0}, "on_each_pair's_order": {"agree": 3, "disagree": 0}}, "all methods": {"on_each_member's_sign": {"agree": 3, "disagree": 0}, "on_each_pair's_order": {"agree": 1, "disagree": 2}}, "HSE06-D3(BJ) against r²SCAN+rVV10": {"on_each_member's_sign": {"agree": 3, "disagree": 0}, "on_each_pair's_order": {"agree": 3, "disagree": 0}, "mean_difference": 0.12, "mean_absolute_difference_as_percent_of_the_mean_size": 6.5, "mean_absolute_difference_in_changes_between_members_as_percent_of_their_mean_size": 15.8}, "rev-vdW-DF2 against r²SCAN+rVV10": {"on_each_member's_sign": {"agree": 3, "disagree": 0}, "on_each_pair's_order": {"agree": 3, "disagree": 0}, "mean_difference": 0.403, "mean_absolute_difference_as_percent_of_the_mean_size": 21.8, "mean_absolute_difference_in_changes_between_members_as_percent_of_their_mean_size": 26.3}, "ωB97M-V against r²SCAN+rVV10": {"on_each_member's_sign": {"agree": 3, "disagree": 0}, "on_each_pair's_order": {"agree": 3, "disagree": 0}, "mean_difference": 0.01, "mean_absolute_difference_as_percent_of_the_mean_size": 2.3, "mean_absolute_difference_in_changes_between_members_as_percent_of_their_mean_size": 52.6}, "RPBE against r²SCAN+rVV10": {"on_each_member's_sign": {"agree": 3, "disagree": 0}, "on_each_pair's_order": {"agree": 1, "disagree": 2}, "mean_difference": 1.63, "mean_absolute_difference_as_percent_of_the_mean_size": 88.4, "mean_absolute_difference_in_changes_between_members_as_percent_of_their_mean_size": 142.1}}}, {"quantity": "the reaction energy, in eV", "methods_and_checks": ["A model of a step in thermal atomic layer etching. Materials and reagents are varied systematically, so this pair needn't be a known or workable etch. A star marks what is bound to the surface. Each gas is the one written molecule, though some would condense or form dimers, as those of Al and Ga do strongly. Plane-wave PAW DFT on slabs in the DFT code, with no zero-point terms. A learned potential proposed the structures, r²SCAN+rVV10 converged them, and any other method is a single point on those. This sort missed our check against the temperatures at which chlorosilanes begin to exchange Cl for F on fluoride powders, which tests only an order. Over 14 cases, the path's highest point over the free reagent in r²SCAN+rVV10 put 16 of 22 like pairs (73%) in the measured order, where the mark was 75% and chance gives 50%. No other reagent or sort of surface was tested. Si(CH₃)₄, which doesn't react, lay above SiCl₄ on 5 of the 5 fluorides that have both values, where the mark was 5 of 6. No single step's measured barrier was found. RPBE has no dispersion term, so can put a state that dispersion binds, as it does a large adsorbed molecule, far too high. The methods' agreement is therefore also counted without it. A search with twice the effort and another seed led DFT to a highest saddle or a product over 0.1 eV lower in 8 of 28 repeated cases (by up to 1.19 eV), and to another sort of outcome in 3. On bare oxides alone, it found a lower one in 4 of 7. "], "members": [{"member": "HfF₄(-111)", "note": "F* + AlCl(CH₃)₂ → Cl* + AlF(CH₃)₂.", "r²SCAN+rVV10": -0.01, "HSE06-D3(BJ)": -0.03, "rev-vdW-DF2": -0.01, "RPBE": 0.11, "ωB97M-V": -0.02}, {"member": "HfF₄(100)", "note": "F* + AlCl(CH₃)₂ → Cl* + AlF(CH₃)₂.", "r²SCAN+rVV10": 0.02, "HSE06-D3(BJ)": 0.0, "rev-vdW-DF2": 0.01, "RPBE": 0.15, "ωB97M-V": 0.01}, {"member": "HfF₄(100) with one added HfF₄ unit", "note": "F* + AlCl(CH₃)₂ → Cl* + AlF(CH₃)₂. The surfaces before and after are each in the lowest form that was found with the ligand on that atom, and not the path's own. Any moves count from a rebuilt surface, 0.09 eV below the prepared one in r²SCAN+rVV10, in which the Hf atom has 6 F as neighbours. r²SCAN+rVV10 chose those forms, and in rev-vdW-DF2, RPBE and HSE06-D3(BJ) the path's own starting surface is lower, and in rev-vdW-DF2 and RPBE the path's own product is lower. Its own record lists a doubt.", "r²SCAN+rVV10": 0.01, "rev-vdW-DF2": 0.01, "RPBE": 0.08, "HSE06-D3(BJ)": 0.0, "ωB97M-V": 0.01}, {"member": "amorphous HfF₄", "note": "F* + AlCl(CH₃)₂ → Cl* + AlF(CH₃)₂. Its own record lists a doubt.", "r²SCAN+rVV10": -0.03, "HSE06-D3(BJ)": -0.04, "rev-vdW-DF2": -0.03, "RPBE": 0.12, "ωB97M-V": -0.04}], "agreement": {"margin": 0.03, "all methods but RPBE": {"on_each_member's_sign": {"agree": 0, "disagree": 0, "too_close_to_tell": 4}, "on_each_pair's_order": {"agree": 2, "disagree": 0, "too_close_to_tell": 4}}, "all methods": {"on_each_member's_sign": {"agree": 0, "disagree": 1, "too_close_to_tell": 3}, "on_each_pair's_order": {"agree": 0, "disagree": 1, "too_close_to_tell": 5}}, "HSE06-D3(BJ) against r²SCAN+rVV10": {"on_each_member's_sign": {"agree": 0, "disagree": 0, "too_close_to_tell": 4}, "on_each_pair's_order": {"agree": 2, "disagree": 0, "too_close_to_tell": 4}, "mean_difference": -0.015, "mean_absolute_difference_as_percent_of_the_mean_size": null, "mean_absolute_difference_in_changes_between_members_as_percent_of_their_mean_size": null}, "rev-vdW-DF2 against r²SCAN+rVV10": {"on_each_member's_sign": {"agree": 0, "disagree": 0, "too_close_to_tell": 4}, "on_each_pair's_order": {"agree": 2, "disagree": 0, "too_close_to_tell": 4}, "mean_difference": -0.0025, "mean_absolute_difference_as_percent_of_the_mean_size": null, "mean_absolute_difference_in_changes_between_members_as_percent_of_their_mean_size": null}, "ωB97M-V against r²SCAN+rVV10": {"on_each_member's_sign": {"agree": 0, "disagree": 0, "too_close_to_tell": 4}, "on_each_pair's_order": {"agree": 2, "disagree": 0, "too_close_to_tell": 4}, "mean_difference": -0.0075, "mean_absolute_difference_as_percent_of_the_mean_size": null, "mean_absolute_difference_in_changes_between_members_as_percent_of_their_mean_size": null}, "RPBE against r²SCAN+rVV10": {"on_each_member's_sign": {"agree": 0, "disagree": 0, "too_close_to_tell": 4}, "on_each_pair's_order": {"agree": 0, "disagree": 1, "too_close_to_tell": 5}, "mean_difference": 0.117, "mean_absolute_difference_as_percent_of_the_mean_size": null, "mean_absolute_difference_in_changes_between_members_as_percent_of_their_mean_size": null}}}]}